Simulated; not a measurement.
{"material": "amorphous Ta₀.₆Hf₀.₄O₂.₃ on GaAs", "family": "amorphous insulators on silicon, germanium and other cubic channels", "design": {"channel": "GaAs", "host": "Ta", "guest": "Hf", "share": 0.4, "nitrogen": 0}, "what": "one periodic stack of amorphous Ta₀.₆Hf₀.₄O₂.₃ and GaAs(001), with two interfaces", "formula": "Ga48Hf15Ta22As40O97", "method": "A stack is periodic, with two abrupt interfaces on GaAs(001), and has no native oxide, interlayer, hydrogen or fixed charge. Both of the channel's faces end in Ga. The insulator has just enough extra anions to take the electrons of the faces' cut bonds. The insulator was melted and quenched between the faces by the learned potential PET-MAD, with every mass set to 25 u, under restraints that keep the channel whole, its back bonds free of anions, the anions apart and the film unpolarised. Then r²SCAN relaxed it for up to about eight steps at one k-point, with the channel's inner planes held, and lined up the two sides by the potentials at their atoms. The insulator's edges are medians over 6 cells of the glass alone, which PET-MAD quenched and r²SCAN relaxed. They are from PBE0 with 1/ε∞ of exact exchange, in one snapshot of PET-MAD's zero-point and 300 K vibrations. The channel's edges are HSE06's at r²SCAN's lattice, with the valence edge raised as spin–orbit coupling raises r²SCAN's. The code is our DFT code, but for the channel's lattice and spin–orbit shift and the glass's ε∞, which are VASP's.", "check_against_measurements": {"summary": "This method failed its check, against internal photoemission from one group on 12 channels and photoemission from seven groups on silicon. Between channels, a change in the insulator's conduction edge over the channel's valence edge was 0.68 eV off (root mean square), where 0.5 was allowed and predicting no change gives 0.70. A change of insulator was 0.69 eV off for electrons, against 0.64, and 0.87 for holes, against 0.92. Without silica, both were about twice as far off as predicting no change. Against internal photoemission, the conduction edges of insulators other than silica lay 0.5 eV too low on silicon, on average, and 0.5 eV too high on germanium. Barriers for holes were 0.7 eV too high on average, and Al₂O₃'s and HfO₂'s on silicon 0.9 to 2.3 eV too high. Nine of the alloy channels weren't compared, SiGe among them. The channel's gap, which the barrier for electrons subtracts, is unchecked, as are the density, the permittivity and the bonds.", "properties": {}}, "caveats": ["The potential feels no long-range field, and it sets where the ions near the interface end up, and so the interface's dipole. Melting eight pairs again in r²SCAN moved their mean barriers by up to 0.7 eV, and the standard errors leave that out.", "A stack has a gap if r²SCAN gives it over 0.3 eV at its one k-point. The others are averaged in, and the mean is unsound if they are the majority.", "By our own rule, a cell is partly crystallised if its cations' strongest Bragg peak is over half a perfect crystal's. Glassy ones have 0.15 to 0.4 of it, and some lie between.", "The hybrid's gaps of these glasses can miss those of real films by about 2 eV either way. Silica's is 9.9 eV against a measured 8.9 (Afanas'ev and Stesmans, 2000)."], "this_stack": {"electron_barrier_ev": 1.28, "hole_barrier_ev": 3.126, "r2scan_gap_at_one_k_point_ev": 1.734}, "mean_of_all_stacks": {"electron_barrier_ev": 1.316, "hole_barrier_ev": 3.085, "percent_with_a_gap": 100.0}, "partly_crystallised": false, "strongest_bragg_peak_of_the_cations": 0.262, "mean_atom_of_the_channel_faces": {"bonds_to_insulator_anions": 1.938, "bonds_to_insulator_cations": 0.0, "bonds_along_the_face": 0.0, "share_with_under_four_bonds": 0.062}, "largest_force_left_ev_angstrom": 0.19, "quench_ps": 13.8, "structure_from_learned_potential": {"lattice_angstrom": [[11.336, 0.0, 0.0], [0.0, 11.336, 0.0], [0.0, 0.0, 32.103]], "sites_fractional": [["Ga", 0.9715, 0.9839, 0.4407], ["Ga", 0.2662, 0.294, 0.4501], ["Ga", 0.0441, 0.5624, 0.4294], ["Ga", 0.2556, 0.7509, 0.4319], ["Ga", 0.479, 0.9859, 0.4381], ["Ga", 0.6907, 0.1859, 0.4484], ["Ga", 0.4934, 0.4624, 0.4476], ["Ga", 0.755, 0.7974, 0.4443], ["As", 0.124, 0.3801, 0.4003], ["As", 0.3627, 0.1367, 0.4018], ["As", 0.1198, 0.8827, 0.3958], ["As", 0.3912, 0.6166, 0.3986], ["As", 0.6219, 0.3553, 0.4009], ["As", 0.8596, 0.1258, 0.4007], ["As", 0.6155, 0.8748, 0.3937], ["As", 0.8601, 0.635, 0.4018], ["Ga", 0.994, 0.2495, 0.356], ["Ga", 0.2477, 0.0053, 0.3543], ["Ga", 0.9955, 0.7517, 0.3539], ["Ga", 0.2555, 0.501, 0.3542], ["Ga", 0.4937, 0.2466, 0.3539], ["Ga", 0.7475, 0.0007, 0.3529], ["Ga", 0.4988, 0.7443, 0.3519], ["Ga", 0.7477, 0.4959, 0.3563], ["As", 0.125, 0.125, 0.309], ["As", 0.375, 0.375, 0.309], ["As", 0.125, 0.625, 0.309], ["As", 0.375, 0.875, 0.309], ["As", 0.625, 0.125, 0.309], ["As", 0.875, 0.375, 0.309], ["As", 0.625, 0.625, 0.309], ["As", 0.875, 0.875, 0.309], ["Ga", 0.0, 0.0, 0.2648], ["Ga", 0.25, 0.25, 0.2648], ["Ga", 0.0, 0.5, 0.2648], ["Ga", 0.25, 0.75, 0.2648], ["Ga", 0.5, 0.0, 0.2648], ["Ga", 0.75, 0.25, 0.2648], ["Ga", 0.5, 0.5, 0.2648], ["Ga", 0.75, 0.75, 0.2648], ["As", 0.125, 0.375, 0.2207], ["As", 0.375, 0.125, 0.2207], ["As", 0.125, 0.875, 0.2207], ["As", 0.375, 0.625, 0.2207], ["As", 0.625, 0.375, 0.2207], ["As", 0.875, 0.125, 0.2207], ["As", 0.625, 0.875, 0.2207], ["As", 0.875, 0.625, 0.2207], ["Ga", 0.0, 0.25, 0.1766], ["Ga", 0.25, 0.0, 0.1766], ["Ga", 0.0, 0.75, 0.1766], ["Ga", 0.25, 0.5, 0.1766], ["Ga", 0.5, 0.25, 0.1766], ["Ga", 0.75, 0.0, 0.1766], ["Ga", 0.5, 0.75, 0.1766], ["Ga", 0.75, 0.5, 0.1766], ["As", 0.125, 0.125, 0.1324], ["As", 0.375, 0.375, 0.1324], ["As", 0.125, 0.625, 0.1324], ["As", 0.375, 0.875, 0.1324], ["As", 0.625, 0.125, 0.1324], ["As", 0.875, 0.375, 0.1324], ["As", 0.625, 0.625, 0.1324], ["As", 0.875, 0.875, 0.1324], ["Ga", 0.0051, 0.9949, 0.0888], ["Ga", 0.2534, 0.2525, 0.0866], ["Ga", 0.0039, 0.4974, 0.0869], ["Ga", 0.2525, 0.7466, 0.0849], ["Ga", 0.4994, 0.9968, 0.0885], ["Ga", 0.756, 0.2493, 0.0899], ["Ga", 0.5001, 0.5001, 0.0871], ["Ga", 0.7466, 0.7507, 0.09], ["As", 0.1449, 0.3905, 0.0401], ["As", 0.3665, 0.1101, 0.0441], ["As", 0.1156, 0.8631, 0.0418], ["As", 0.3849, 0.6225, 0.0372], ["As", 0.629, 0.3699, 0.046], ["As", 0.8944, 0.139, 0.048], ["As", 0.6347, 0.8823, 0.0447], ["As", 0.8544, 0.6103, 0.0478], ["Ga", 0.0336, 0.2465, 0.0007], ["Ga", 0.2131, 0.0152, 0.9976], ["Ga", 0.9567, 0.7458, 0.0048], ["Ga", 0.2634, 0.5103, 0.9835], ["Ga", 0.5234, 0.2158, 0.0108], ["Ga", 0.7865, 0.0018, 0.0074], ["Ga", 0.5276, 0.7469, 0.9992], ["Ga", 0.7167, 0.5095, 0.9965], ["O", 0.0025, 0.8187, 0.6705], ["Hf", 0.2702, 0.7377, 0.7119], ["O", 0.1517, 0.9356, 0.8366], ["O", 0.7065, 0.4942, 0.5711], ["O", 0.5516, 0.4836, 0.504], ["O", 0.1423, 0.6553, 0.4567], ["Hf", 0.0464, 0.9642, 0.7066], ["Ta", 0.0904, 0.2065, 0.6219], ["O", 0.8575, 0.4912, 0.8742], ["O", 0.5223, 0.8043, 0.9433], ["O", 0.696, 0.9574, 0.9015], ["O", 0.1618, 0.5991, 0.7056], ["O", 0.1255, 0.1152, 0.7424], ["O", 0.7014, 0.2879, 0.4931], ["Ta", 0.2892, 0.818, 0.8219], ["O", 0.4387, 0.762, 0.835], ["Ta", 0.7425, 0.1016, 0.6012], ["O", 0.0822, 0.5046, 0.9011], ["O", 0.6692, 0.7551, 0.8539], ["O", 0.2093, 0.6548, 0.9627], ["O", 0.7909, 0.1781, 0.653], ["Hf", 0.7569, 0.0548, 0.738], ["Ta", 0.3285, 0.8572, 0.5215], ["O", 0.4684, 0.3128, 0.9692], ["O", 0.0414, 0.2744, 0.8889], ["O", 0.9865, 0.3565, 0.8126], ["O", 0.0022, 0.9172, 0.7677], ["O", 0.6183, 0.0325, 0.7019], ["O", 0.4452, 0.7475, 0.7281], ["O", 0.1967, 0.961, 0.5257], ["O", 0.0795, 0.084, 0.6584], ["O", 0.9257, 0.047, 0.8754], ["O", 0.0412, 0.8424, 0.9246], ["O", 0.8671, 0.9692, 0.7004], ["Hf", 0.8754, 0.911, 0.919], ["O", 0.3491, 0.4197, 0.7145], ["Hf", 0.5391, 0.6206, 0.8239], ["O", 0.2422, 0.3984, 0.8373], ["O", 0.8719, 0.6554, 0.7956], ["O", 0.9717, 0.3628, 0.9644], ["Ta", 0.6837, 0.5532, 0.6251], ["O", 0.384, 0.0966, 0.7112], ["Ta", 0.1256, 0.1111, 0.5259], ["O", 0.6729, 0.2975, 0.7102], ["O", 0.5534, 0.452, 0.6403], ["O", 0.8782, 0.8766, 0.4642], ["O", 0.8065, 0.9481, 0.622], ["O", 0.7612, 0.9292, 0.7825], ["Ta", 0.7733, 0.7833, 0.8093], ["O", 0.3194, 0.198, 0.7874], ["O", 0.5094, 0.3355, 0.7637], ["O", 0.4989, 0.3034, 0.561], ["O", 0.2383, 0.7277, 0.7796], ["O", 0.9715, 0.1304, 0.8059], ["Ta", 0.5936, 0.6903, 0.7167], ["O", 0.2361, 0.179, 0.5836], ["O", 0.9628, 0.6239, 0.9635], ["Hf", 0.3369, 0.3806, 0.7818], ["Hf", 0.4511, 0.7596, 0.6169], ["Hf", 0.908, 0.2187, 0.8573], ["O", 0.4483, 0.2401, 0.6531], ["O", 0.2143, 0.9077, 0.7175], ["Hf", 0.0235, 0.2611, 0.761], ["O", 0.8143, 0.4106, 0.7546], ["O", 0.595, 0.8382, 0.5785], ["Ta", 0.8477, 0.3136, 0.682], ["Ta", 0.6753, 0.103, 0.9264], ["O", 0.1712, 0.366, 0.7559], ["Ta", 0.644, 0.357, 0.541], ["Hf", 0.5137, 0.3779, 0.694], ["O", 0.5876, 0.5734, 0.8878], ["O", 0.3324, 0.6906, 0.5114], ["O", 0.7984, 0.6854, 0.6298], ["Hf", 0.6883, 0.4129, 0.8815], ["O", 0.3354, 0.8328, 0.5779], ["Ta", 0.673, 0.3247, 0.7736], ["O", 0.2773, 0.2256, 0.896], ["Hf", 0.4002, 0.541, 0.5347], ["Ta", 0.9985, 0.9641, 0.8229], ["Ta", 0.9385, 0.4928, 0.9319], ["O", 0.6305, 0.6333, 0.9732], ["Ta", 0.8404, 0.8262, 0.6599], ["O", 0.5122, 0.1363, 0.9121], ["O", 0.3026, 0.4428, 0.5716], ["O", 0.3474, 0.9528, 0.7915], ["O", 0.7398, 0.027, 0.5465], ["O", 0.4436, 0.9258, 0.6498], ["O", 0.1237, 0.1333, 0.9775], ["O", 0.736, 0.7814, 0.7051], ["O", 0.4146, 0.528, 0.8009], ["O", 0.6041, 0.0581, 0.4681], ["O", 0.5189, 0.3549, 0.8768], ["O", 0.5831, 0.6791, 0.6553], ["Hf", 0.8616, 0.4837, 0.8094], ["O", 0.75, 0.2368, 0.9002], ["O", 0.3542, 0.8731, 0.458], ["O", 0.8284, 0.0619, 0.9527], ["O", 0.5906, 0.5286, 0.7204], ["O", 0.963, 0.3032, 0.6346], ["O", 0.4846, 0.6173, 0.5799], ["O", 0.3285, 0.7077, 0.6559], ["O", 0.2118, 0.2239, 0.4982], ["O", 0.7372, 0.2541, 0.5754], ["O", 0.6649, 0.7936, 0.4932], ["O", 0.2909, 0.4221, 0.9333], ["Ta", 0.1938, 0.7899, 0.9304], ["O", 0.76, 0.4617, 0.9421], ["Ta", 0.6265, 0.9133, 0.5301], ["O", 0.0206, 0.077, 0.4853], ["Ta", 0.2863, 0.0679, 0.7556], ["O", 0.0028, 0.3648, 0.7071], ["O", 0.7943, 0.7488, 0.9223], ["O", 0.8975, 0.8427, 0.8478], ["O", 0.7838, 0.4555, 0.6581], ["O", 0.4644, 0.9547, 0.5213], ["Ta", 0.1793, 0.3691, 0.8882], ["Hf", 0.1743, 0.4331, 0.6975], ["Hf", 0.3547, 0.3007, 0.5996], ["O", 0.5866, 0.0873, 0.614], ["O", 0.8794, 0.1918, 0.7292], ["O", 0.2703, 0.9163, 0.9553], ["O", 0.3554, 0.4133, 0.4729], ["O", 0.018, 0.1492, 0.5707], ["O", 0.6826, 0.1645, 0.7809], ["O", 0.8743, 0.8726, 0.9842], ["Ta", 0.638, 0.7172, 0.9158], ["O", 0.6389, 0.7049, 0.7778], ["O", 0.6696, 0.4856, 0.8168], ["O", 0.2424, 0.7554, 0.8769], ["Ta", 0.4958, 0.0678, 0.6663], ["Ta", 0.424, 0.277, 0.9152], ["O", 0.2048, 0.3264, 0.6446], ["O", 0.6312, 0.1126, 0.9844], ["O", 0.7694, 0.3148, 0.8303]]}, "structure_after_r2scan": {"lattice_angstrom": [[11.336, 0.0, 0.0], [0.0, 11.336, 0.0], [0.0, 0.0, 32.103]], "sites_fractional": [["Ga", 0.9778, 0.9761, 0.4408], ["Ga", 0.2623, 0.3013, 0.4474], ["Ga", 0.0269, 0.543, 0.4289], ["Ga", 0.2508, 0.7098, 0.4447], ["Ga", 0.4952, 0.0007, 0.4349], ["Ga", 0.705, 0.1917, 0.448], ["Ga", 0.4956, 0.4622, 0.4453], ["Ga", 0.7534, 0.7993, 0.444], ["As", 0.121, 0.3772, 0.3965], ["As", 0.3645, 0.1429, 0.4017], ["As", 0.1341, 0.8676, 0.4032], ["As", 0.3914, 0.6148, 0.399], ["As", 0.6261, 0.3533, 0.4003], ["As", 0.8683, 0.1221, 0.4005], ["As", 0.6212, 0.879, 0.3918], ["As", 0.8555, 0.6342, 0.4011], ["Ga", 0.9942, 0.2463, 0.3543], ["Ga", 0.2473, 0.0009, 0.3568], ["Ga", 0.9999, 0.7533, 0.356], ["Ga", 0.2548, 0.5016, 0.3535], ["Ga", 0.4944, 0.2477, 0.3533], ["Ga", 0.7519, 0.0032, 0.352], ["Ga", 0.4984, 0.7466, 0.3523], ["Ga", 0.7473, 0.4958, 0.3556], ["As", 0.125, 0.125, 0.309], ["As", 0.375, 0.375, 0.309], ["As", 0.125, 0.625, 0.309], ["As", 0.375, 0.875, 0.309], ["As", 0.625, 0.125, 0.309], ["As", 0.875, 0.375, 0.309], ["As", 0.625, 0.625, 0.309], ["As", 0.875, 0.875, 0.309], ["Ga", 0.0, 0.0, 0.2648], ["Ga", 0.25, 0.25, 0.2648], ["Ga", 0.0, 0.5, 0.2648], ["Ga", 0.25, 0.75, 0.2648], ["Ga", 0.5, 0.0, 0.2648], ["Ga", 0.75, 0.25, 0.2648], ["Ga", 0.5, 0.5, 0.2648], ["Ga", 0.75, 0.75, 0.2648], ["As", 0.125, 0.375, 0.2207], ["As", 0.375, 0.125, 0.2207], ["As", 0.125, 0.875, 0.2207], ["As", 0.375, 0.625, 0.2207], ["As", 0.625, 0.375, 0.2207], ["As", 0.875, 0.125, 0.2207], ["As", 0.625, 0.875, 0.2207], ["As", 0.875, 0.625, 0.2207], ["Ga", 0.0, 0.25, 0.1766], ["Ga", 0.25, 0.0, 0.1766], ["Ga", 0.0, 0.75, 0.1766], ["Ga", 0.25, 0.5, 0.1766], ["Ga", 0.5, 0.25, 0.1766], ["Ga", 0.75, 0.0, 0.1766], ["Ga", 0.5, 0.75, 0.1766], ["Ga", 0.75, 0.5, 0.1766], ["As", 0.125, 0.125, 0.1324], ["As", 0.375, 0.375, 0.1324], ["As", 0.125, 0.625, 0.1324], ["As", 0.375, 0.875, 0.1324], ["As", 0.625, 0.125, 0.1324], ["As", 0.875, 0.375, 0.1324], ["As", 0.625, 0.625, 0.1324], ["As", 0.875, 0.875, 0.1324], ["Ga", 0.0048, 0.9965, 0.0883], ["Ga", 0.2528, 0.2532, 0.0864], ["Ga", 0.0026, 0.4963, 0.0877], ["Ga", 0.2542, 0.7469, 0.0853], ["Ga", 0.5005, 0.9982, 0.0872], ["Ga", 0.7534, 0.25, 0.0881], ["Ga", 0.5002, 0.4995, 0.0867], ["Ga", 0.7453, 0.7515, 0.089], ["As", 0.1406, 0.3911, 0.0407], ["As", 0.368, 0.115, 0.0419], ["As", 0.1196, 0.8648, 0.0415], ["As", 0.386, 0.6237, 0.0372], ["As", 0.6259, 0.3716, 0.0418], ["As", 0.8941, 0.1393, 0.0454], ["As", 0.635, 0.8824, 0.0416], ["As", 0.855, 0.6081, 0.0478], ["Ga", 0.0354, 0.2479, 0.9984], ["Ga", 0.2153, 0.0186, 0.9968], ["Ga", 0.9699, 0.7364, 0.0057], ["Ga", 0.2526, 0.5168, 0.9864], ["Ga", 0.5182, 0.2215, 0.0039], ["Ga", 0.8024, 0.986, 0.0064], ["Ga", 0.528, 0.7437, 0.996], ["Ga", 0.7206, 0.515, 0.9944], ["O", 0.0203, 0.8261, 0.6687], ["Hf", 0.2829, 0.7461, 0.7081], ["O", 0.1606, 0.9351, 0.8356], ["O", 0.7112, 0.5031, 0.5698], ["O", 0.5496, 0.4875, 0.5026], ["O", 0.1265, 0.6184, 0.4609], ["Hf", 0.0597, 0.9727, 0.7051], ["Ta", 0.0987, 0.2185, 0.621], ["O", 0.8568, 0.4861, 0.8723], ["O", 0.5133, 0.7918, 0.9401], ["O", 0.6958, 0.9179, 0.9082], ["O", 0.1825, 0.601, 0.7027], ["O", 0.1414, 0.1206, 0.7422], ["O", 0.7101, 0.2981, 0.4923], ["Ta", 0.3023, 0.8203, 0.8202], ["O", 0.4537, 0.7661, 0.8313], ["Ta", 0.7694, 0.1126, 0.5982], ["O", 0.0746, 0.5038, 0.8945], ["O", 0.6838, 0.7545, 0.8494], ["O", 0.2178, 0.6653, 0.9634], ["O", 0.8157, 0.1836, 0.6519], ["Hf", 0.7654, 0.0554, 0.7349], ["Ta", 0.341, 0.8857, 0.5158], ["O", 0.4742, 0.2906, 0.9539], ["O", 0.0513, 0.2681, 0.8873], ["O", 0.9954, 0.3589, 0.8119], ["O", 0.0144, 0.9233, 0.7659], ["O", 0.6304, 0.0297, 0.6977], ["O", 0.4576, 0.7569, 0.7233], ["O", 0.2106, 0.9869, 0.5217], ["O", 0.0916, 0.098, 0.6586], ["O", 0.9209, 0.0387, 0.8736], ["O", 0.0543, 0.8396, 0.9217], ["O", 0.8806, 0.9726, 0.6981], ["Hf", 0.8855, 0.8915, 0.9176], ["O", 0.3618, 0.4176, 0.7132], ["Hf", 0.5524, 0.6232, 0.821], ["O", 0.2611, 0.4045, 0.8398], ["O", 0.8828, 0.6513, 0.7913], ["O", 0.9771, 0.3619, 0.9601], ["Ta", 0.6972, 0.5574, 0.6246], ["O", 0.4033, 0.0997, 0.71], ["Ta", 0.1187, 0.1255, 0.5244], ["O", 0.6823, 0.2956, 0.7083], ["O", 0.5619, 0.4572, 0.6376], ["O", 0.8805, 0.8713, 0.4638], ["O", 0.8298, 0.9533, 0.6187], ["O", 0.7744, 0.929, 0.779], ["Ta", 0.7866, 0.7814, 0.8048], ["O", 0.3368, 0.2017, 0.7864], ["O", 0.5215, 0.3415, 0.7627], ["O", 0.5087, 0.2978, 0.5589], ["O", 0.2511, 0.7336, 0.7771], ["O", 0.9847, 0.1319, 0.807], ["Ta", 0.605, 0.6968, 0.7124], ["O", 0.2366, 0.1955, 0.5797], ["O", 0.9796, 0.6158, 0.9649], ["Hf", 0.3476, 0.3848, 0.7828], ["Hf", 0.4602, 0.7735, 0.6105], ["Hf", 0.9135, 0.2135, 0.8584], ["O", 0.4591, 0.245, 0.6494], ["O", 0.2275, 0.916, 0.7153], ["Hf", 0.0363, 0.2629, 0.7616], ["O", 0.822, 0.4067, 0.7529], ["O", 0.604, 0.8547, 0.5759], ["Ta", 0.861, 0.3182, 0.683], ["Ta", 0.6829, 0.0843, 0.9248], ["O", 0.1835, 0.3711, 0.7567], ["Ta", 0.6486, 0.3643, 0.5399], ["Hf", 0.5267, 0.3815, 0.6919], ["O", 0.598, 0.5793, 0.8851], ["O", 0.3243, 0.7095, 0.4993], ["O", 0.8128, 0.6883, 0.6282], ["Hf", 0.6913, 0.4123, 0.8806], ["O", 0.3406, 0.826, 0.5695], ["Ta", 0.6825, 0.3207, 0.7732], ["O", 0.2849, 0.224, 0.8927], ["Hf", 0.3972, 0.5577, 0.5282], ["Ta", 0.0079, 0.9637, 0.8217], ["Ta", 0.94, 0.4949, 0.9302], ["O", 0.6435, 0.6435, 0.971], ["Ta", 0.8582, 0.8326, 0.6569], ["O", 0.5275, 0.0986, 0.897], ["O", 0.3159, 0.4513, 0.5668], ["O", 0.358, 0.9581, 0.7908], ["O", 0.7579, 0.0375, 0.544], ["O", 0.4471, 0.9463, 0.6402], ["O", 0.1212, 0.1313, 0.9757], ["O", 0.7471, 0.7865, 0.7009], ["O", 0.4261, 0.5358, 0.7968], ["O", 0.6175, 0.0644, 0.4689], ["O", 0.5286, 0.3428, 0.8669], ["O", 0.5911, 0.6848, 0.6502], ["Hf", 0.8696, 0.4827, 0.8083], ["O", 0.7508, 0.2244, 0.8994], ["O", 0.3859, 0.8956, 0.4576], ["O", 0.8339, 0.0459, 0.9505], ["O", 0.6006, 0.5349, 0.7153], ["O", 0.9776, 0.3206, 0.6346], ["O", 0.4822, 0.6327, 0.572], ["O", 0.3383, 0.7288, 0.6517], ["O", 0.1903, 0.2439, 0.495], ["O", 0.7493, 0.2659, 0.5741], ["O", 0.6577, 0.81, 0.4916], ["O", 0.2632, 0.4266, 0.9383], ["Ta", 0.2094, 0.7954, 0.9291], ["O", 0.7622, 0.4575, 0.9407], ["Ta", 0.6336, 0.935, 0.5276], ["O", 0.0138, 0.0745, 0.4862], ["Ta", 0.3031, 0.0726, 0.7538], ["O", 0.0161, 0.3661, 0.7079], ["O", 0.8114, 0.7254, 0.9185], ["O", 0.9094, 0.8365, 0.8443], ["O", 0.7937, 0.4583, 0.6582], ["O", 0.4705, 0.9848, 0.5266], ["Ta", 0.1844, 0.3734, 0.8894], ["Hf", 0.1891, 0.4346, 0.6974], ["Hf", 0.3619, 0.31, 0.5961], ["O", 0.6162, 0.0961, 0.6134], ["O", 0.892, 0.192, 0.7294], ["O", 0.2777, 0.9259, 0.9539], ["O", 0.3539, 0.4193, 0.4697], ["O", 0.0153, 0.156, 0.5721], ["O", 0.6877, 0.1593, 0.7785], ["O", 0.8833, 0.8576, 0.9823], ["Ta", 0.6477, 0.7296, 0.9123], ["O", 0.65, 0.7056, 0.7735], ["O", 0.6789, 0.484, 0.8145], ["O", 0.2604, 0.7592, 0.8757], ["Ta", 0.51, 0.0773, 0.6619], ["Ta", 0.4439, 0.2393, 0.9009], ["O", 0.219, 0.3356, 0.6428], ["O", 0.624, 0.1146, 0.9772], ["O", 0.7773, 0.3101, 0.829]]}, "definitions": "The barrier for holes is the channel's valence edge less the insulator's, and that for electrons is the insulator's conduction edge less the channel's. By our own rule, the glass's valence edge passes over one filled level for every 20 anions, which in oxides usually puts it 0.2 to 0.7 eV under the highest, and with nitrogen can put it further. Its conduction edge passes over up to as many empty levels that are spread over fewer than ten atoms.", "run_times": ["r²SCAN and HSE06 on the channel's crystal in our DFT code (8 atoms): 46 s on 16 vCPUs (Intel Xeon).", "melt, quench and vibrations of the glass with PET-MAD, 6 runs (99 atoms): 2,014 to 2,420 s each on 4 vCPUs (AMD EPYC).", "r²SCAN relaxation of the glass in our DFT code, 6 runs (99 atoms): 110 to 450 s each on 16 vCPUs (AMD EPYC, Intel Xeon).", "levels of the glass in our DFT code, once with HSE06 and twice with dielectric-dependent PBE0, 6 runs (99 atoms): 310 to 580 s each on 16 vCPUs (AMD EPYC, Intel Xeon).", "melt and quench of the insulator on the channel with PET-MAD, 10 runs (222 atoms): 1,087 to 1,449 s each on 16 vCPUs (AMD EPYC).", "r²SCAN relaxation of the stack in our DFT code, 10 runs (222 atoms): 251 to 593 s each on 16 vCPUs (AMD EPYC, Intel Xeon)."]}